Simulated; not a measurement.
{"formula": "NaCuPaS3", "space_group": "Cmcm", "property": "band gap", "method": {"name": "HSE06, without phonons or spin–orbit coupling", "program": "dft", "known_error": "We have no test on such magnets, and in our tests on four magnetic dioxides of actinides HSE06 missed the measured gap by 0.3 eV on average."}, "notes": ["Whether the gap is direct is judged in the zone of the magnetic cell, which is twice as large as the crystal's primitive cell and folds its bands.", "Spin–orbit coupling, which is left out, splits a partly filled f shell, and may change this gap markedly.", "The remaining notes are on the crystal's structure and ground state.", "Few compounds of Pa have been made, so a missing competing phase is likelier than usual.", "A partly filled 5f shell has several states in r²SCAN, and a calculation can end in one that is up to 0.1 eV per atom above the lowest, with another gap and another ranking of the magnetic orders.", "r²SCAN puts the filled 5f levels of protactinium too high and the empty ones too low, so the real gap may be much wider than r²SCAN's.", "r²SCAN can choose the wrong magnetic order, or give one to a crystal that really has none."], "caution": "The crystal's structure or ground state is in some doubt; see the notes after the results.", "values": {"band_gap_eV": 2.02, "gap_type": "indirect", "least_direct_gap_eV": 2.05, "band_gap_with_spin_orbit_eV": null}, "structure": {"cell": {"a": 3.972, "b": 12.787, "c": 10.443}, "sites": [["Na", "4c", 0, 0.2506, 0.25], ["Cu", "4c", 0, 0.527, 0.25], ["Pa", "4a", 0, 0, 0], ["S", "4c", 0, 0.9238, 0.25], ["S", "8f", 0, 0.3658, 0.5738]], "relaxed_in": "r²SCAN", "starting_structure": "a calculated one from the Open Quantum Materials Database"}, "ground_state": {"method": "r²SCAN", "program": "dft", "energy_above_hull_meV_per_atom": 14, "band_gap_eV": 0.67, "band_gap_with_spin_orbit_eV": 0.54, "magnetic_order": "antiferromagnetic"}, "notes_on_the_results": {"notes": ["HSE06 with spin–orbit coupling isn't set up here for magnets. The change that the coupling makes in r²SCAN would leave a gap of 1.89 eV, but what it does to this partly filled shell there needn't hold in HSE06.", "The remaining notes are on the crystal's structure and ground state.", "The ground state's moments on protactinium are the spins alone, without the orbital moments that spin–orbit coupling brings. The real moments on protactinium, and their order, may be quite different, or they may vanish.", "Against the structure on which the magnetic orders were first compared, the lowest one's relaxation strains the crystal by up to 2.9%."]}, "run_times": {"this_property": ["HSE06 single point with band energies, with its SCF unconverged, 2 runs (24 atoms, 12 k-points, bands at 9 k-points, spin-polarised): 3.9 to 6.9 min each on 16 vCPUs (Intel Xeon).", "PBEsol+U single point, 2 runs (24 atoms, 6 k-points, spin-polarised): 32 s to 9.7 min each on 4 vCPUs (Intel Xeon).", "PBEsol+U search for the lowest filling of the orbitals (24 atoms, 6 k-points, spin-polarised, light settings): 4.3 min on 4 vCPUs (Intel Xeon).", "HSE06 single point with band energies (24 atoms, 12 k-points, bands at 9 k-points, spin-polarised): 9.9 min on 16 vCPUs (AMD EPYC).", "Together these used 6.5 vCPU-hours."]}}